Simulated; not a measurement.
{"formula": "RbMoF6", "space_group": "Immm", "property": "electric field gradients and quadrupole couplings", "method": {"name": "r²SCAN+U (U = 2.7 eV on Mo)", "program": "dft", "known_error": "In our tests on 74 crystals, none a known magnet or with a U, 83 quadrupole couplings lay typically 10% from the measured ones, but small ones can be far off, and in four salts with nearly degenerate d orbitals Fe's Mössbauer splittings were mostly 1.6 to 3 times too large."}, "notes": ["The gradients are for atoms at rest. Vzz is the tensor's principal value of largest size. A coupling is the size of eQVzz/h, for the isotope's tabulated quadrupole moment Q (Stone, IAEA, INDC(NDS)-0833, 2021). A site's number counts its element's sites in the structure's order.", "The gradients are those of the magnetic state, whose order, uneven filling of the orbitals or slight distortion can give a site a gradient or an asymmetry that the structure's symmetry forbids. Where it makes a site's atoms differ, the largest is given. An NQR line leaves out the hyperfine field of that order, which would split it.", "The remaining notes are on the crystal's structure and ground state.", "The gap in r²SCAN+U may be too narrow, but a U on Mo or W can also open a gap in a crystal that is really a metal.", "r²SCAN+U can choose the wrong magnetic order, or give one to a crystal that really has none.", "A U can give moments to a compound with one d electron that really has none, as it does the metal SrVO₃, and VO₂, whose ions really pair.", "With a U, an order of the d orbitals can distort a crystal far more than it really does."], "caution": "Some of these results are doubtful; see the notes after them.", "values": {"sites": {"Rb": {"Vzz_1e21_V_per_m2": -1.34, "asymmetry": 0.29, "Vzz_axis": "along c (towards a neighbouring F)", "isotope": "87Rb", "quadrupole_coupling_size_MHz": 4.32, "highest_NQR_line_MHz": 2.19}, "Mo": {"Vzz_1e21_V_per_m2": 17.5, "asymmetry": 0.06, "isotope": "95Mo", "quadrupole_coupling_size_MHz": 9.31, "highest_NQR_line_MHz": 2.79}, "F1": {"Vzz_1e21_V_per_m2": 8.0, "asymmetry": 0.85}, "F2": {"Vzz_1e21_V_per_m2": 6.71, "asymmetry": 0.51}}}, "structure": {"cell": {"a": 6.537, "b": 6.775, "c": 9.372}, "sites": [["Rb", "2a", 0, 0, 0], ["Mo", "2c", 0.5, 0.5, 0], ["F", "4i", 0, 0, 0.2964], ["F", "8n", 0.3016, 0.299, 0]], "relaxed_in": "r²SCAN+U (U = 2.7 eV on Mo)", "starting_structure": "a guess, made by putting other elements into another crystal's structure, and relaxing or resizing it with learned potentials"}, "ground_state": {"method": "r²SCAN+U", "program": "dft", "energy_above_hull_meV_per_atom": 33, "magnetic_order": "ferromagnetic", "kind_of_order_is_decided_in_this_method": false}, "notes_on_the_results": {"notes": ["Where the asymmetry is near 1, Vzz's sign and axis say little.", "The remaining notes are on the crystal's structure and ground state.", "The crystal's relaxation began in space group Fm-3m with 8 atoms in the primitive cell, and didn't keep that symmetry.", "The crystal lies 33 meV per atom above another structure of this formula, one built by analogy with a form of RbCrF₆, in space group P-1.", "The magnetic order is undecided, since the lowest states are too close to rank with confidence.", "The electrons with a U may settle in several states, and this is the lowest that a search found in this cell."]}, "run_times": {"this_property": ["r²SCAN+U single point with electric field gradients (8 atoms, 192 k-points, spin-polarised): 32 s on 4 vCPUs (Intel Xeon)."]}}